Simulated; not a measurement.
{"formula": "CaRu2As2", "space_group": "I4/mmm", "property": "phonon-limited electrical resistivity", "method": {"name": "Harmonic phonons and their coupling to the electrons by linear response in r²SCAN, without spin–orbit coupling, and then the Boltzmann equation, whose result our own script scales to the converged plasma energy", "program": "dft", "known_error": "In our tests it gave 0.35 to 1.6 times the measured resistivities of 37 compounds, and typically 0.85 times."}, "notes": ["The mesh of phonons stands for a supercell 12 Å wide. The electrons' smearing of 0.4 eV, with which the phonons were calculated, can hide a weak charge-density wave. For the sums over the Fermi surface, the phonons and their coupling were interpolated onto a much denser mesh.", "The resistivity that is given without an axis is the inverse of the conductivity's mean over directions, the mean free path is a mean too, and the plasma energy a root mean square.", "In our tests on 20 superconductors, λ in r²SCAN was typically 1.5 times the value inferred from experiment."], "caution": "Some of these results are doubtful; see the notes after them.", "values": {"resistivity_300K_microohm_cm": 22, "resistivity_by_axis_300K_microohm_cm": {"a": 28, "c": 16}, "resistivity_rise_300K_percent_per_K": 0.36, "resistivity_77K_microohm_cm": 3.8, "resistivity_of_8nm_wire_along_best_of_three_axes_300K_microohm_cm": 31, "current_weighted_mean_free_path_300K_nm": 9.7, "drude_lifetime_300K_fs": 15, "electronic_thermal_conductivity_by_wiedemann_franz_300K_W_per_m_K": 33, "plasma_energy_eV": 3.8, "plasma_energy_by_axis_eV": {"a": 3.4, "c": 4.5}, "root_mean_square_fermi_speed_1e6_m_per_s": 0.61, "states_of_both_spins_at_fermi_level_per_eV_per_atom": 0.27, "electron_phonon_coupling_lambda": 0.27, "transport_electron_phonon_coupling": 0.29, "phonon_energy_below_which_half_of_the_transport_coupling_lies_meV": 14, "phonon_energy_below_which_half_of_the_resistivity_at_77K_lies_meV": 11}, "structure": {"cell": {"a": 4.179, "c": 10.365}, "sites": [["Ca", "2a", 0, 0, 0], ["Ru", "4d", 0, 0.5, 0.25], ["As", "4e", 0, 0, 0.3664]], "relaxed_in": "r²SCAN", "starting_structure": "a calculated one from the Materials Project"}, "ground_state": {"method": "r²SCAN", "program": "dft", "energy_above_hull_meV_per_atom": 0, "magnetic_order": "none"}, "notes_on_the_results": {"notes": ["In μΩ cm, the resistivity is 1207 times the transport coupling, λ_tr, over the square of the plasma energy in eV, times 0.96 for how fully 300 K excites the phonons, and times 0.98 for the rest: the current favours the states that scatter least, and the bands change within kT of the Fermi level. The rise with temperature and the value at 77 K are by Ziman's formula, which at 77 K lay 10 to 80% above the full Boltzmann equation in our tests.", "The wire is a square one along c, the best of three directions at right angles, whose walls scatter every electron diffusely. Wires in other directions may differ: in our two tests on cubic metals, they gave up to 7% more in NiAl, and about twice as much in ReO₃.", "The mean free path isn't scaled to the converged plasma energy, and its convergence with the mesh for the Fermi surface wasn't checked. With an eighth of the points on the mesh for the Fermi surface, the resistivity comes out within 1%, and the wire's differs by under 1%. The full mesh's density of states is within 3% of the converged one. The phonons' own mesh wasn't refined. At q = (0.5, 0, 0.5) in the reciprocal axes of the cell that is given, where a distortion would double the primitive cell, the phonons are merely interpolated, so an instability there could be missed."]}, "run_times": {"this_property": ["r²SCAN single point, 2 runs (5 atoms): 5 s (128 k-points) and 10 s (972 k-points) on 4 vCPUs (AMD EPYC).", "r²SCAN relaxation (5 atoms, 400 k-points, 3 steps): 9 s on 4 vCPUs (AMD EPYC).", "r²SCAN DFPT electron–phonon coupling with its ground state, Boltzmann resistivity and Eliashberg equations (5 atoms, 432 k-points, 16-point q-mesh, 8,192-point fine k- and q-mesh): 39 min on 16 vCPUs (AMD EPYC).", "Together these used 10 vCPU-hours."]}}